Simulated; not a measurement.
{"formula": "BaSrAl", "space_group": "I4mm", "property": "optical response and colour of a metal", "method": {"name": "r²SCAN", "program": "dft", "known_error": "In our tests on 21 metals, its reflectance near 633 nm missed the measured one by 4 percentage points in the median, but by 19 to 28 in copper, TiN and AuAl₂, and in an earlier test by 38 in VN."}, "notes": ["The spectrum is that of independent particles, without local fields or spin–orbit coupling. The free electrons' damping isn't calculated, but taken as 0.1 eV. The transitions between bands are smeared by 0.1 eV, and their lifetimes, which would smooth peaks and dips, are left out.", "A reflectance is a flat surface's at normal incidence, and the colour is that of its mirror reflection in daylight. They and ε are means over polarisations. The film is free-standing and has that mean ε, and the sunlight is AM1.5G. The sphere is far smaller than the wavelength, and a value for a range is a mean over photon energy. The dip is the lowest clear local minimum from 390 to 750 nm, and its place is only rough.", "These are the figures of the magnetic order that is given, and can change much with that order. The plasma energy and colour can be far off if the moments are false. Local fields would change ε most for light polarised perpendicular to its layers.", "The lowest plasmon is taken as the first energy at which ε₁ rises through zero with an ε₂ under 2, or under 5 if that zero is sharp. The strongest peak of energy loss can lie far higher. Over 8 eV ε₁ often grazes zero, so the plasmon can be many eV wide, and another zero could have counted. Its energy hasn't been tested against measurement."], "caution": "The crystal's structure or ground state is in some doubt; see the notes after the results.", "values": {"unscreened_plasma_energy_of_free_electrons_eV": 3.1, "least_unscreened_plasma_energy_over_polarisations_eV": 2.4, "polarisation_of_plasmon_and_onset": "across c", "lowest_plasmon_eV": 8.68, "interband_onset_eV": null, "reflectance_percent": {"450 nm": 41, "550 nm": 52, "633 nm": 57, "650 nm": 57}, "permittivity_at_633_nm": {"ε1": -5.5, "ε2": 9.4}, "dip_in_reflectance": {"wavelength_nm": 440, "reflectance_percent": 39}, "interband_ε2": {"0.5 eV": 41, "0.75 eV": 43, "1 eV": 25, "1.25 eV": 19, "1.5 eV": 15, "2 eV": 8.9, "3 eV": 6.1, "5 eV": 3.1}, "plasmonic_quality_−ε1/ε2_at_633_nm": 0.59, "colour_CIELAB": {"L*": 78, "a*": 0, "b*": 10, "C*": 10}, "sunlight_absorbed_by_an_opaque_piece_percent": 43, "daylight_through_a_10_nm_film_percent": 47, "width_of_hyperbolic_range_eV": 0.0, "absorption_of_a_small_sphere_in_water_um2_per_um3": {"400 to 700 nm": 36, "700 to 1350 nm": 8.3}, "mean_interband_ε2_from_800_to_2500_nm": 29}, "structure": {"cell": {"a": 4.112, "c": 15.002}, "sites": [["Ba", "2a", 0, 0, 0], ["Sr", "2a", 0, 0, 0.256], ["Al", "2a", 0, 0, 0.6383]], "relaxed_in": "r²SCAN", "starting_structure": "a calculated one from the Alexandria database"}, "ground_state": {"method": "r²SCAN", "program": "dft", "energy_above_hull_meV_per_atom": 78, "magnetic_order": "ferromagnetic", "kind_of_order_is_decided_in_this_method": false}, "notes_on_the_results": {"notes": ["The free electrons' plasma energy is 3.10 eV (3.4 across c and 2.4 along c). The plasmon is given for light polarised across c, where the crystal conducts best. With the transitions between bands, the lowest plasmon lies at 8.68 eV, where that polarisation's ε₁ rises through zero and ε₂, with the free electrons' part, is 0.37.", "Up to 8 eV, the mean ε₂ of the transitions between bands has a local peak of 46 at 0.6 eV. For light polarised across c, the ε₂ of the transitions between bands is already over 1 at 0.3 eV, the lowest energy that is looked at, so no onset is given. A clear window, in which it stays under 1 just above the plasmon, is looked for only where the plasmon lies under 5 eV.", "At 633 nm, by axis, ε is −6.9 + 9.6i across c and −2.8 + 9.1i along c. Depending on the polarisation, it reflects 61% across c and 48% along c, a contrast of 12 points by the unrounded values.", "The absorption of a small sphere of it in water has no strong, clear peak between 0.5 and 5 eV, but rises to 143 μm² per μm³ by 5 eV. The sphere's plasmon needs ε₁ near −3.5 and a small ε₂.", "From 0.38 eV to 0.82 eV, ε₁ is negative for one polarisation and positive for another, and that is the widest of several such stretches. But to count as hyperbolic it has to be larger in size than ε₂ in both, and no such range is 0.05 eV wide. Within that stretch it comes nearest at 0.69 eV, where ε is −15 + 49i across c and 13 + 44i along c.", "The remaining notes are on the crystal's structure and ground state.", "The magnetic order is undecided, since no order with opposed spins was tried. DFT often gives a metal weak moments that the real one lacks, so this one's may not be real."]}, "run_times": {"this_property": ["r²SCAN single point with independent-particle optics (3 atoms, 1,728 k-points, 57 bands, k·p interpolation between the k-points, spin-polarised): 5.0 min on 4 vCPUs (Intel Xeon)."]}}